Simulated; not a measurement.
{"property": "XPS core-level shifts at a defect", "host": "wurtzite BeO", "formula": "BeO", "space_group": "P6_3mc", "defect": "F on a site of O", "symbol": "F_O(+1)", "charge": 1, "series": ["Core-level shifts of the host's atoms around a guest on a site of O in wurtzite BeO"], "method": "Every value is calculated by DFT, and not measured, in the plane-wave PAW program VASP 6.6.1. The cell has 224 sites, on a lattice from r²SCAN in our DFT code, with one mean-value k-point, a cutoff of 410 eV and the PAW files Be_GW, F and O. The start is the lowest state of this charge in an earlier search of many sites, shapes and spins, in r²SCAN and HSE06. Its relaxation is in the meta-GGA r²SCAN, as a closed shell. That state's bonds, charges and core levels are used to choose at most three atoms, within 5.5 Å of the defect. On that structure, r²SCAN, the screened hybrid HSE06 and the GGA PBEsol give each one's binding energy as the difference of two total energies (ΔSCF), without and with a whole core hole. Its electron leaves the cell, the valence electrons relax, and the atoms and the other core electrons are held. The hole has no spin, and there is no spin–orbit coupling. Such an energy holds a constant of the PAW file, so only its shift is given, from a reference in the same supercell. Our own code aligns each cell with the perfect one by its far atoms' core levels, and takes out the potential of a charged defect's images, as Kumagai and Oba's point charges (Phys. Rev. B 89, 195205) in the crystal's calculated static permittivity. Bader charges are from critic2, with the smooth valence density summed in the whole density's basins, so they can differ from all-electron ones. The warm-ups start from neutral atoms' density, which in a charged cell draws a harmless warning from VASP's mixer (BRMIX).", "definitions": "A positive shift is to a higher binding energy. It's that between two peaks of one sample, with one Fermi level, in the limit of few defects. A defect that moves the Fermi level also moves all the peaks together, which isn't counted. A charged defect's own potential is counted, with no screening by free carriers or by a nearby defect of the other sign. The initial-state part is from the Kohn–Sham core level in the ground state, and the screening part is the rest, which is negative where the electrons screen the hole better than at the reference. The final state is the one that an SCF with a closed shell reached, and there are no satellites, widths or intensities. Few atoms lie beside a dilute defect, so a shift doesn't show that its peak could be seen. A small v is a vacancy.", "lab_check": "This method missed its lab check, whose mark was a mean miss of 25%. On 36 shifts of a host's atom with one or two known bonds changed, r²SCAN's mean miss was 0.63 eV, or 56% of the measured shifts' mean size (59% in HSE06 and 52% in PBEsol). Of the 34 that were measured at 0.3 eV or more, it gave 33 the right sign and 1 almost no shift, but it gave the smaller shift of Si–H in silicon the wrong sign. All are lines of O, C, Si, Ge or As, so no metal's line was checked, and none was measured at a lone defect in a bulk crystal. They are of the same bond at a surface, at an interface or in a film, where its strain, screening and charge differ. Our shift was too large in 13 of the 14 where our defect was charged (mostly O–H), and too small in 15 of the 22 where it was neutral. On 6 shifts between two forms of a guest, mostly in heavily doped or implanted samples, r²SCAN's mean miss was 2.55 eV (89%), with every sign right. Most of that miss is from two shifts in SiO₂ between forms of opposite charge, which it made about 2.5 times too large.", "known_error": "In our tests in r²SCAN, a cell about twice as large moved 35 shifts at 16 charged defects by a mean 0.02 eV (1.5% of their mean size) and at most 0.08, and 12 shifts at 6 neutral ones by a mean 0.04 eV (6%) and at most 0.15, at a deep defect in silicon. A cutoff of 600 eV with harder PAW files for the light elements moved 20 shifts by a mean 0.01 eV (0.7%). Like atoms' core levels in the perfect cells differ by up to 0.04 eV, and mostly by under 0.01, so a shift of under 0.1 eV means little. Searching 61 defects again, with three times the random moves, found a lower state at 7 of their 183 stable charges (4%).", "notes": ["F's own line isn't given, as this defect is the reference for F's other forms in this crystal.", "For Be 1s, r²SCAN's initial-state shifts are rough, and so are its screening parts. The whole shifts aren't affected."], "lines": [{"line": "Be 1s", "atom": "Be4", "which": "the Be whose bonds the defect changes most, or one of several such, which is on or near a site of its own, 1.8 Å from the nearest part of the defect", "neighbours_in_r²SCAN": "3 O at 1.59 to 1.60 Å and 1 F at 1.80 Å", "Bader_charge_in_r²SCAN_e": 1.72, "against": "the line of Be in the perfect crystal", "shift_eV": {"r²SCAN": 1.36, "HSE06": 1.38, "PBEsol": 1.33}, "agreement_between_methods": "The three methods agree on the sign. They span 0.05 eV, or 4% of their mean size.", "alignment_and_images_included_in_r²SCAN_eV": 0.49, "reference_sites_in_r²SCAN": [{"neighbours": "4 O at 1.64 to 1.65 Å", "Bader_charge_e": 1.72}]}, {"line": "O 1s", "atom": "O17", "which": "of the O at and around the defect, the one with the largest initial-state shift, which is on or near a site of its own, 2.7 Å from the nearest part of the defect", "neighbours_in_r²SCAN": "4 Be at 1.58 to 1.68 Å", "Bader_charge_in_r²SCAN_e": -1.72, "against": "the line of O in the perfect crystal", "shift_eV": {"r²SCAN": 0.82, "HSE06": 0.82, "PBEsol": 0.8}, "agreement_between_methods": "The three methods agree on the sign. They span 0.02 eV, or 2% of their mean size.", "parts_in_r²SCAN_eV": {"initial_state": 0.79, "screening": 0.03}, "alignment_and_images_included_in_r²SCAN_eV": 0.48, "reference_sites_in_r²SCAN": [{"neighbours": "4 Be at 1.64 to 1.65 Å", "Bader_charge_e": -1.72}]}], "structure_in_r²SCAN": {"shape": "One F lies on a 4-fold site of O, with 4 Be at 1.80 to 1.89 Å.", "largest_force_eV_per_Å": 0.03, "triplet_above_the_closed_shell_at_this_structure_and_k_point_eV": 8.87, "nearest_and_most_shifted_atoms": {"columns": "atom, x, y and z (Å from the defect's middle), Bader charge (e), and initial-state shift (eV; Be 1s and O 1s) from its own site in the perfect crystal, or for one of the defect's own atoms from its reference", "rows": ["F1 0.000 0.000 0.000 -0.95 –", "Be5 0.000 0.000 -1.888 +1.72 +1.15", "O6 1.345 0.777 2.167 -1.72 +0.78", "O7 0.000 -1.553 2.167 -1.72 +0.77", "O8 -1.346 0.777 2.167 -1.72 +0.78", "O9 1.340 -2.326 -0.009 -1.72 +0.77", "O10 2.685 0.003 -0.009 -1.72 +0.77", "O11 -1.341 -2.326 -0.009 -1.72 +0.77", "O12 1.344 2.324 -0.009 -1.72 +0.77", "O13 -2.685 0.002 -0.009 -1.72 +0.77", "O14 -1.344 2.324 -0.009 -1.72 +0.77", "O15 -1.343 0.776 -2.197 -1.72 +0.79", "O16 1.343 0.776 -2.197 -1.72 +0.79", "O17 0.000 -1.551 -2.197 -1.72 +0.79"]}, "primitive_cell_Å": ["2.6907 0.0000 0.0000", "-1.3454 2.3303 0.0000", "0.0000 0.0000 4.3706"], "supercell_matrix": [[-3, -5, 1], [-5, -3, -1], [4, 1, -2]], "nearest_image_Å": 12.5}, "run_times": ["r²SCAN relaxation in VASP, with core levels and a triplet's single point (224 atoms): 678 s on 16 vCPUs (AMD EPYC).", "r²SCAN relaxation of the perfect cell in VASP, with core levels (224 atoms): 248 s on 16 vCPUs (AMD EPYC).", "r²SCAN single point in VASP, and its Bader charges in critic2, 2 runs (224 atoms): 207 to 473 s each on 16 vCPUs (AMD EPYC, Intel Xeon).", "r²SCAN single points without a core hole and with each, in VASP, from a semilocal warm-up, 3 runs (224 atoms): 400 to 774 s each on 16 vCPUs (AMD EPYC).", "HSE06 single point without a core hole, in VASP, from a semilocal warm-up, 2 runs (224 atoms): 876 to 906 s each on 16 vCPUs (Intel Xeon).", "HSE06 single point with a core hole, in VASP, from a semilocal warm-up, 4 runs (224 atoms): 675 to 1,230 s each on 16 vCPUs (AMD EPYC).", "PBEsol single points without a core hole and with each, in VASP, from a semilocal warm-up, 3 runs (224 atoms): 211 to 283 s each on 16 vCPUs (AMD EPYC).", "PBEsol single point without a core hole, in VASP, from a semilocal warm-up (224 atoms): 63 s on 16 vCPUs (AMD EPYC)."]}